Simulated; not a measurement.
{"defect": "a vacancy of O", "passivant": "F", "place": "1.1 Å into the amorphous HfO₂ from interface 1, the upper (001) face of Si under HfO₂", "stack": "HfO₂ on Si(001)", "series": ["the passivants of one O vacancy (at O109, a vacancy of O) in a stack of HfO₂ on Si(001), by the passivant", "F at the O vacancy of amorphous HfO₂ in a stack of HfO₂ on Si(001), by its depth at interface 1, the upper (001) face of Si under HfO₂"], "model": "The clean cell has 237 atoms and is 10.9 × 10.9 Å in the plane. It repeats 17 Å of Si and 14 Å of amorphous HfO₂, with no vacuum. The cell is a periodic stack of 17 Å of Si(001), at its own r²SCAN lattice in the plane, and 14 Å of amorphous HfO₂, of about 10.0 g/cm³. The channel's two faces have 24 Si–O and 4 Si–H bonds, and 2 Si–Si between their own atoms. The film has just enough oxygen to close every shell. The learned potentials NEP89 and PET-MAD melted the film and cooled it over about 160 ps, with restraints that kept the faces' chosen bonds, the layers and a small dipole, and kept it from crystallising. It was chosen from several such quenches for a clean gap and a weak field in the channel, in r²SCAN. r²SCAN made and undid 24 defects in it, to let it settle, and relaxed its atoms and its period. A real interface has many local structures, and this is only one model.", "method": "Plane-wave PAW DFT in our DFT code, with waves that fade out about a cutoff of 510 eV and end at 561, the one k-point (¼, ¼, ¼) and 0.01 eV of Gaussian smearing. The meta-GGA r²SCAN and the screened hybrid HSE06 each relaxed all the atoms, at a fixed lattice. The learned potential PET-MAD, which knows no charge, relaxed 44 starts of the bare defect and 46 with the passivant, and proposed their forms. Rough neutral single points, and then the relaxed states' orbitals, suggested which charges could be stable with the Fermi level between about -1.6 and 2.7 eV on HSE06's scale below. No charge past ±4 was tried, nor past ±2 in a cell that differs from the clean one only by an O atom or an added H. r²SCAN relaxed the likeliest forms, and any that were built by rule, with the charge +2, +1, 0, −1 or −2 when bare and +1, 0 or −1 with the passivant. In each charge that the bare defect or the passivated one held, it also relaxed any new form among the lowest two that another learned potential found from those forms and 32 or more distortions. For the bare and the passivated defect that search had two rounds, whose starts and forms are counted together, repeats included. The second had more and other distortions, and handed up to twice as many forms to r²SCAN. HSE06 relaxed the lowest of them, and further starts. Each charge's lowest state was then solved again with a free spin and a search for lower electronic states. A charge counts only if it stays at the defect, and its periodic images are removed by this study's own solution of Komsa and Pasquarello's model for layered dielectrics. The single points are only of the charges that HSE06 holds. So small a cell can't show a shallow level. A layer's band edges are calculated apart, in the same functional on a k-mesh, and lined up by the potential at its inner atoms. They are the bulk material's, and lack a thin layer's confinement, though a monolayer's are those of the lone sheet. A crystal's have r²SCAN's shift from spin–orbit coupling, which nothing else has, and a glass's lie in the tails of its bands. No energy has vibrations or temperature.", "known_errors": "Against 10 measured activation energies of H₂'s reaction with dangling bonds and of the H's loss, with zero-point terms, HSE06 was 0.35 eV off on average (16% of their size). That missed our marks, but beat predicting no change between like cases. The others' mean misses were: HISS 0.36 eV (17%), r²SCAN 0.39 eV (18%). At the Si and Ge of a channel, its barriers counted from H₂ in the gas were on average 0.33 eV too low (21%), and its energies to free an H atom 0.48 eV too high (18%). Some of the measured barriers count from H₂ dissolved in the oxide, which could move that first error by 0.1 eV (6%) either way. Those are all in Si, SiGe, SiC or SiO₂, and no other material's, passivant's or step's energy was checked. r²SCAN's anharmonic X–H stretches were on average 2.6% from 12 measured ones, some of them on free surfaces. That failed our check, as it did no better between like cases than predicting no change. Against 10 measured levels of dangling bonds at Si and SiC under SiO₂, HSE06 was 0.58 eV off on average (28% of the gap). That failed our check, as it did no better between like cases than predicting no change. On Si its +1/0 levels were on average 0.31 eV too low (28%), and its 0/−1 levels 0.13 eV too high (12%). On SiC those of a C adatom over a second-layer C, which may not be the measured centre, were 2.01 eV too high (62%). Against 46 measured levels of main-group defects in bulk crystals, placed in the middle of such stacks' channels, HSE06 gave a value for 43, and was 0.13 eV off on average (7% of the gap). That missed our marks, but beat predicting no change between like cases. Against 24 measured levels of transition metals placed likewise, HSE06 was 0.18 eV off on average (13% of the gap). That passed our check. Against 9 measured levels in insulators, which are less surely assigned, HSE06 gave a value for 7, and was 0.54 eV off on average (8% of the insulator's calculated gap), mostly too low. That missed our marks, but beat predicting no change between like cases. Against 36 measured valence offsets at insulators, HSE06 was 0.73 eV off on average (36% of their size), mostly too low. That missed our marks, but beat predicting no change between like cases. HSE06's isotropic hyperfine couplings were a median of 22% from 9 measured ones. That missed our marks, but beat predicting no change between like cases. This stack's HSE06 barrier for holes from Si into amorphous HfO₂, as a mean over its interfaces, is 0.20 eV (8%) under the median of 6 laboratories' measurements, which span 0.6 eV. This stack's HSE06 barrier for electrons from the valence edge of Si into amorphous HfO₂, as a mean over its interfaces, is 0.07 eV (2%) under one laboratory's measurement. A 4×4 k-mesh moved r²SCAN's formation energies of seven defects by up to 0.03 eV (about 1%) in a stack on Si that is 12 Å wide, and a Si vacancy's by 0.18 eV (about 5%) in one of 11 Å. The search for forms had one round unless the method says two, and it can miss a lower one, above all in a glass. After one round, a harder search put some charge over 0.1 eV lower in r²SCAN in 18 of 70 random defects, by 0.55 eV on average (19% of those formation energies) and up to 1.3. After two, a third round did so in 8 of 50 others, by 0.47 eV on average (23% of those formation energies) and up to 1.0. A state with fewer than two unpaired electrons had our DFT code's light search for lower electronic states, and its standard one lowered none of 180 such states. In 139 defects, VASP's r²SCAN levels on the same structures differed by 0.02 eV on average (0.8% of the first layer's HSE06 gap). In 73 cases drawn at random, a wider search from another seed found a passivated form over 0.1 eV lower in r²SCAN for 21, by up to 3.44 eV (74% of its binding energy). In 69 cases, VASP's r²SCAN binding energy on the same structures differed by 0.03 eV on average (0.5%).", "notes": ["The lone interstitial: In HSE06's charge −1 it brings the new bonds Hf135–O150, Hf135–O188, O178–Hf236, Hf206–F238, Hf215–F238 and O221–Hf223.", "Bare: No vacancy was annealed. An ionic glass can close up around an ionised one, so charge +2 may reach lower forms, which would raise its levels. In two bulk cells of amorphous IGZO, anneals gained 0.5 to 0.9 eV, though much of that may have been the glass's own ageing.", "Bare: Other charges were tried only in r²SCAN, which gave none that HSE06 took up. This cell can't show a shallow level.", "Bare: The defect may have further levels in its own layer's wider gap, since a charge whose orbital lies in the bands of Si can't be kept on it here.", "With the passivant: In HSE06 these atoms have left their sites in the clean stack, by up to 1.9 Å: in charge 0 and −1, F238. The energies and levels of such a charge include that rearrangement.", "With the passivant: The defect may have further levels in its own layer's wider gap, since a charge whose orbital lies in the bands of Si can't be kept on it here.", "With the passivant: At a level outside the gap of Si, one of the two charges would in time give its carrier to those bands. It stays at the defect here, since this thin cell's gap is wider or its own atoms hold it."], "conventions": "Edges, levels and orbitals count from each functional's own valence edge of Si, where that layer comes nearest to the bare defect, though a lone interstitial inside that layer counts from the edge at its own place. A built-in field makes that edge vary with depth, which moves any energy that changes the charge. A binding energy is what it takes to remove the passivant, and a reaction energy is negative where passivation gives energy off. An energy at an edge or at mid-gap has the Fermi level there in Si, and each defect in its lowest held charge. Atoms keep their numbers in the clean stack, added ones follow those, and z runs across the layers. Each near atom is at its periodic image nearest the defect, so a bond may cross the cell's edge. An IAO charge is an atom's charge in our DFT code's intrinsic atomic orbitals.", "band_edges_eV": {"HSE06": {"Si": {"valence": 0.0, "conduction": 1.13}, "amorphous HfO₂": {"valence": -2.21, "conduction": 3.35}}, "HISS": {"Si": {"valence": 0.0, "conduction": 1.41}, "amorphous HfO₂": {"valence": -2.53, "conduction": 3.83}}, "TASK": {"Si": {"valence": 0.0, "conduction": 1.0}, "amorphous HfO₂": {"valence": -1.94, "conduction": 3.38}}, "r²SCAN": {"Si": {"valence": 0.0, "conduction": 0.76}, "amorphous HfO₂": {"valence": -1.7, "conduction": 2.75}}, "G₀W₀ from HSE06, in the bulk crystal, on HSE06's scale, with no like correction to the defect's levels": {"known_error": "G₀W₀'s edges aren't shown to be better than the hybrids'. It has no vertex terms or vibrations, its gap of Si is 1.41 eV, or 26% over the 1.12 measured at room temperature, and a start from r²SCAN made seven crystals' gaps 6 to 15% narrower.", "Si": {"valence": -0.55, "conduction": 0.86}}}, "binding_energy_eV": {"against a free F atom": {"with both in charge 0": {"HSE06": 4.2, "HISS": 4.36, "r²SCAN": 4.52}, "at the valence edge": {"HSE06": 6.03, "HISS": 6.43, "r²SCAN": 5.98}, "at mid-gap": {"HSE06": 5.47, "HISS": 5.73, "r²SCAN": 5.6}, "at the conduction edge": {"HSE06": 5.06, "HISS": 5.23, "r²SCAN": 5.29}}, "against interstitial F, as found at one place 6.0 Å into the amorphous HfO₂": {"at the valence edge, where HSE06 gives that the charge −1": {"HSE06": 2.55, "r²SCAN": 1.92}, "at mid-gap, where HSE06 gives that the charge −1": {"HSE06": 1.42, "r²SCAN": 1.16}, "at the conduction edge, where HSE06 gives that the charge −1": {"HSE06": 0.45, "r²SCAN": 0.47}}}, "reaction_energy_at_mid-gap_eV": {"exchanging atoms with F₂ molecules": {"HSE06": -4.69, "HISS": -5.08, "r²SCAN": -4.74}, "from HF, giving off 1/2 H₂": {"HSE06": -1.79, "HISS": -2.04, "r²SCAN": -1.93}}, "effect on the gap of Si": {"bare, it is neutral across the gap; with the passivant, it has a deep level in the gap": ["HSE06", "HISS", "TASK", "r²SCAN"]}, "lowest_held_charges_as_the_Fermi_level_rises_through_that_gap": {"bare": {"HSE06": ["0"], "HISS": ["0"], "TASK": ["0"], "r²SCAN": ["0"]}, "passivated": {"HSE06": ["+1", "−1"], "HISS": ["+1", "−1"], "TASK": ["+1", "−1"], "r²SCAN": ["+1", "−1"]}}, "charge_transition_levels_eV": {"bare": "No deep level was found.", "passivated": {"+1/0, which are never the lowest together in HSE06": {"HSE06": 1.83, "HISS": 2.07, "TASK": 1.69, "r²SCAN": 1.46}, "+1/−1": {"HSE06": 1.05, "HISS": 1.3, "TASK": 0.98, "r²SCAN": 0.72}, "0/−1, which are never the lowest together in HSE06": {"HSE06": 0.27, "HISS": 0.53, "TASK": 0.27, "r²SCAN": -0.01}}}, "agreement_of_the_functionals": {"spread_of_the_binding_energy_at_mid-gap": "0.26 eV, or 5% of HSE06's binding energy", "all_give_the_reaction_with_the_elements_one_sign": true}, "bare_at_mid-gap_in_HSE06": [{"charge": "0", "net_spin_moment_mu_B": 0, "atoms": [{"atom": "Si98", "bonds_angstrom": {"O105": 1.766, "Si90": 2.418, "Si89": 2.434, "Hf141": 3.08}, "bond_angles_degrees": [100.4, 105.7, 109.1, 111.8, 112.6, 116.4], "iao_charge": 0.16, "iao_charge_in_the_clean_stack": 1.03}, {"atom": "Hf141", "bonds_angstrom": {"O227": 1.964, "O189": 2.013, "O164": 2.086, "O145": 2.161, "O108": 2.175, "Si98": 3.08}, "iao_charge": 1.46, "iao_charge_in_the_clean_stack": 1.53}, {"atom": "Hf138", "bonds_angstrom": {"O177": 2.038, "O144": 2.042, "O200": 2.062, "O226": 2.187, "O214": 2.212, "O189": 2.319, "O105": 2.49}, "iao_charge": 1.49, "iao_charge_in_the_clean_stack": 1.54}], "distances_across_the_defect_angstrom": {"Si98–Hf141": 3.08, "Si98–Hf138": 3.36, "Hf141–Hf138": 3.6}, "new_bonds_angstrom": {"Si98–Hf141": 3.08}, "largest_move_of_a_host_atom_angstrom": {"within 5 Å": 0.38, "beyond": 0.11}, "included_correction_for_periodic_images_eV": -0.01}], "passivated_in_HSE06": [{"charge": "+1", "net_spin_moment_mu_B": 0, "atoms": [{"atom": "F238", "bonds_angstrom": {"Si98": 1.719, "Hf141": 2.177}, "bond_angles_degrees": [170.8], "iao_charge": -0.48}], "new_bonds_angstrom": {"Si98–F238": 1.72, "Hf141–F238": 2.18}, "largest_move_of_a_host_atom_angstrom": {"within 5 Å": 0.25, "beyond": 0.08}, "included_correction_for_periodic_images_eV": 0.02, "near_atoms_angstrom": {"F238": [-0.63, 1.41, -0.42], "O164": [-1.11, -1.43, 1.13], "O226": [1.56, 0.26, 1.48], "Hf141": [-1.87, 0.51, 1.12], "Hf224": [0.9, -1.72, 1.3], "Si98": [0.11, 2.15, -1.78], "O112": [2.2, -1.85, -0.45], "O189": [-0.66, 1.19, 2.57], "O108": [-3.1, -0.44, -0.39], "Si90": [1.17, 0.4, -2.92], "Hf138": [1.23, 2.36, 1.95], "Si101": [2.75, -0.88, -1.67], "O105": [1.14, 3.12, -0.92], "O150": [0.16, -1.64, 3.22], "H111": [-0.62, -3.71, -0.38], "O227": [-3.1, 2.01, 1.34], "O145": [-3.17, -0.44, 2.37]}}, {"charge": "0", "net_spin_moment_mu_B": 1, "atoms": [{"atom": "F238", "bonds_angstrom": {"Hf141": 2.105, "Hf224": 2.236}, "bond_angles_degrees": [99.3], "iao_charge": -0.52}, {"atom": "Si98", "bonds_angstrom": {"O105": 1.679, "Si89": 2.348, "Si90": 2.367}, "bond_angles_degrees": [110.5, 112.5, 114.8], "iao_charge": 0.49, "iao_charge_in_the_clean_stack": 1.03}, {"atom": "Hf166", "bonds_angstrom": {"O226": 2.043, "O139": 2.049, "O219": 2.061, "O132": 2.083, "O178": 2.154, "O229": 2.181}, "iao_charge": 1.56, "iao_charge_in_the_clean_stack": 1.59}, {"atom": "O177", "bonds_angstrom": {"Hf138": 1.962, "Hf163": 2.013}, "bond_angles_degrees": [109.9], "iao_charge": -0.77, "iao_charge_in_the_clean_stack": -0.79}], "new_bonds_angstrom": {"Hf141–F238": 2.1, "Hf224–F238": 2.24}, "broken_bonds_angstrom": {"Hf166–O177": 3.14}, "largest_move_of_a_host_atom_angstrom": {"within 5 Å": 0.5, "beyond": 0.24}, "hirshfeld_spins": {"Si98": 0.49, "Hf141": 0.08}, "hyperfine_couplings_MHz": [{"atom": "Si98", "isotope": "Si-29", "isotropic": -310.0, "principal_values": [-431.9, -250.5, -247.7]}, {"atom": "F238", "isotope": "F-19", "isotropic": 288.5, "principal_values": [233.9, 235.6, 396.0]}, {"atom": "O105", "isotope": "O-17", "isotropic": -36.3, "principal_values": [-50.4, -29.6, -28.9]}, {"atom": "Si89", "isotope": "Si-29", "isotropic": -31.8, "principal_values": [-46.3, -25.7, -23.4]}], "included_correction_for_periodic_images_eV": 0.0}, {"charge": "−1", "net_spin_moment_mu_B": 0, "atoms": [{"atom": "F238", "bonds_angstrom": {"Hf224": 2.089, "Hf141": 2.186}, "bond_angles_degrees": [101.6], "iao_charge": -0.5}, {"atom": "O123", "bonds_angstrom": {"Si5": 1.635, "Hf169": 2.047}, "bond_angles_degrees": [142.4], "iao_charge": -0.86, "iao_charge_in_the_clean_stack": -0.88}, {"atom": "Hf211", "bonds_angstrom": {"O184": 1.977, "O181": 1.978, "O202": 2.041, "O175": 2.066, "O131": 2.111}, "iao_charge": 1.53, "iao_charge_in_the_clean_stack": 1.56}, {"atom": "Hf135", "bonds_angstrom": {"O193": 1.912, "O234": 2.087, "O194": 2.103, "O132": 2.162, "O229": 2.279, "O178": 2.334, "O191": 2.471}, "iao_charge": 1.56, "iao_charge_in_the_clean_stack": 1.6}, {"atom": "O237", "bonds_angstrom": {"Hf220": 2.039, "Hf223": 2.209, "Hf206": 2.228, "Hf205": 2.405}, "bond_angles_degrees": [95.9, 99.1, 99.4, 102.8, 107.8, 148.1], "iao_charge": -0.79, "iao_charge_in_the_clean_stack": -0.8}, {"atom": "Hf148", "bonds_angstrom": {"O150": 1.991, "O140": 2.036, "O188": 2.09, "O229": 2.108, "O200": 2.158, "O189": 2.474, "O226": 2.678}, "iao_charge": 1.56, "iao_charge_in_the_clean_stack": 1.54}, {"atom": "O162", "bonds_angstrom": {"Hf190": 2.093, "Hf168": 2.101, "Hf170": 2.158}, "bond_angles_degrees": [101.8, 126.3, 131.7], "iao_charge": -0.81, "iao_charge_in_the_clean_stack": -0.81}, {"atom": "Hf166", "bonds_angstrom": {"O139": 2.039, "O226": 2.04, "O219": 2.049, "O132": 2.097, "O178": 2.129, "O229": 2.199}, "iao_charge": 1.56, "iao_charge_in_the_clean_stack": 1.59}], "new_bonds_angstrom": {"O128–Hf217": 2.48, "O131–Hf215": 2.8, "Hf135–O191": 2.47, "Hf141–F238": 2.19, "Hf148–O226": 2.68, "Hf215–O225": 2.74, "Hf223–O237": 2.21, "Hf224–F238": 2.09}, "broken_bonds_angstrom": {"O123–Hf211": 3.13, "Hf135–O237": 3.22, "Hf148–O162": 3.03, "Hf166–O177": 3.2, "Hf171–O200": 2.9}, "largest_move_of_a_host_atom_angstrom": {"within 5 Å": 0.58, "beyond": 0.73}, "included_correction_for_periodic_images_eV": -0.02}], "higher_forms_with_the_passivant": {"charge +1": {"r²SCAN": [{"eV_higher": 0.35, "net_spin_moment_mu_B": 0, "new_bonds_angstrom": {"Si98–F238": 1.69, "Hf141–O226": 2.16, "Hf141–F238": 2.18}, "broken_bonds_angstrom": {"O114–Hf154": 3.08, "Hf166–O226": 3.62}}]}, "charge 0": {"r²SCAN": [{"eV_higher": 0.39, "net_spin_moment_mu_B": 1, "new_bonds_angstrom": {"Si98–F238": 1.92, "Hf141–F238": 2.12}}]}, "charge −1": {"HSE06": [{"eV_higher": 0.16, "net_spin_moment_mu_B": 0, "new_bonds_angstrom": {"Si98–Hf141": 3.15, "Hf141–F238": 2.23, "Hf224–F238": 2.13}, "broken_bonds_angstrom": {"O123–Hf211": 2.92}}], "r²SCAN": [{"eV_higher": 0.19, "net_spin_moment_mu_B": 0, "new_bonds_angstrom": {"Si98–Hf141": 3.13, "Hf141–F238": 2.25, "Hf224–F238": 2.13}}, {"eV_higher": 0.61, "net_spin_moment_mu_B": 0, "new_bonds_angstrom": {"Hf141–F238": 2.12}}, {"eV_higher": 0.78, "net_spin_moment_mu_B": 0, "new_bonds_angstrom": {"Hf138–F238": 2.32, "Hf141–F238": 2.02}}]}}, "run_times": ["r²SCAN relaxation in our DFT code, 23 runs (236 to 238 atoms): 120 to 864 s each on 16 vCPUs (AMD EPYC, AMD EPYC 9755, Intel Xeon, Intel Xeon 6975P-C).", "search of the defect's forms with the learned potential PET-MAD, 6 runs (236 to 238 atoms): 281 to 557 s each on 16 vCPUs (AMD EPYC, Intel Xeon).", "r²SCAN single point with a search for lower states in our DFT code, 3 runs (236 to 238 atoms): 243 to 567 s each on 16 vCPUs (AMD EPYC, Intel Xeon).", "r²SCAN rough single points on the proposed forms in our DFT code, 11 runs (236 to 238 atoms): 62 to 443 s each on 16 vCPUs (AMD EPYC, AMD EPYC 9755, Intel Xeon, Intel Xeon Platinum 8259CL).", "relaxations with a learned potential, and not DFT, 9 runs (236 to 238 atoms): 7 to 15 s each on one shared H100.", "HSE06 relaxation in our DFT code, 3 runs (236 to 238 atoms): 712 to 868 s each on 16 vCPUs (AMD EPYC, AMD EPYC 9R45, Intel Xeon).", "HSE06 single point with a search for lower states in our DFT code, 3 runs (236 to 238 atoms): 1,194 to 3,579 s each on 32 vCPUs (AMD EPYC, AMD EPYC 9755, Intel Xeon).", "HISS single point with a search for lower states in our DFT code, 2 runs (236 to 237 atoms): 1,365 to 2,633 s each on 32 vCPUs (AMD EPYC, AMD EPYC 9755).", "TASK single point with a search for lower states in our DFT code, 2 runs (236 to 237 atoms): 240 to 376 s each on 16 vCPUs (AMD EPYC, Intel Xeon).", "r²SCAN relaxation in our DFT code, 24 runs (237 atoms): 13 to 38 s each on one H100.", "r²SCAN single point with a search for lower states in our DFT code, 4 runs (237 atoms): 16 to 25 s each on one H100.", "HSE06 relaxation in our DFT code, 4 runs (237 atoms): 24 to 36 s each on one H100.", "HSE06 single point with a search for lower states in our DFT code, 3 runs (237 atoms): 62 to 67 s each on one H100.", "HISS single point with a search for lower states in our DFT code, 3 runs (237 atoms): 79 to 92 s each on one H100.", "TASK single point with a search for lower states in our DFT code, 3 runs (237 atoms): 17 to 18 s each on one H100."]}